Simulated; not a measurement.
{"subject": "A step of wet etching: the Ge–Si bond of Ge(SiH₃)₃–SiH₃, attacked in water by HF₂⁻, with 3 further water molecules", "context": "The cluster is a free molecule that stands for one site of SiGe, with no lattice to hold it. The etchant is met in buffered and dilute HF. Clusters and etchants are crossed systematically, so this needn't be a workable etch, and one step's rate isn't a film's etch rate.", "cluster_smiles": "[SiH3][Ge:1]([SiH3])([SiH3])[SiH3:2]", "etchant_smiles": "[F-:3].F", "numbered_atoms": "1 is the centre, 2 leaves it, and 3 or an atom like it attacks. Protons on N, O, S and halogens are free to move, so the names are of the starting forms.", "total_charge": -1, "method": {"search": "A learned potential (OrbMol-v2), with a correction for the solvent that we fitted to DFT, searched at random for the complexes, intermediates and saddles, with protons passing directly or by way of the other molecules. It kept only paths on which the named etchant breaks the named bond, though a water may bind the centre too, and which leave the cluster's other bonds whole. So an attack by another of the molecules, on another bond or on a capping group may be faster. Most of that search ran on a quicker network that we taught to copy the potential, which then refined the lowest. All structures are closed shells, so no path by way of radicals, or of the solid's own electrons and holes, was searched.", "structures_and_vibrations": "B3LYP-D4 in PySCF, in a C-PCM continuum of water with SMD's radii (but at least 2 Å for metals), then converged the lowest candidates, followed each saddle downhill to both its ends by relaxations in short steps, and gave the vibrations, by differences of its forces. Its basis is def2-SVP on H to F, and def2-TZVP on heavier atoms without the main groups' f functions, with diffuse functions on N, chalcogens and halogens. Every structure, vibration and energy here is from DFT or beyond. ", "energies": "Final energies are single points by PySCF, in the def2-TZVPD basis with density fitting, in SMD's continuum of water at 25 °C, with SMD18's radii for Br and I and at least 2 Å for each metal. Elements past Kr have def2's scalar-relativistic core potentials, and there is no other relativity, no spin–orbit coupling and no counterpoise correction. The second continuum is C-PCM, with 1.2 times the van der Waals radii (1.32 Å for H, and at least 2.4 Å for metals) and no surface tensions. The values in a vacuum are on the same structures. There most ions with two or more negative charges don't bind their last electrons, which only the basis holds in. CCSD(T) is a composite estimate of its basis limit in a vacuum, with ωB97M-V's solvation energy added: Hartree–Fock in quadruple zeta, MP2's correlation extrapolated from triple and quadruple zeta (both by PySCF), and Psi4's DLPNO-CCSD(T) less its local MP2 in triple zeta, with its normal cut-offs, but for a tight one on pairs and looser ones on triples. The bases are jun-cc-pV(n+d)Z for H, B to F and Al to Cl, cc-pwCVnZ for the d block, and aug-cc-pwCVnZ less its highest diffuse shell for the heavier p block, with core potentials from Cu on. The d block's outer cores and the heavier p block's d shells are correlated, and other cores are frozen. On 14 small reactions of ours, the local approximation was 0.014 eV (0.6% of their mean size) from canonical CCSD(T) on average, and at most 0.04 eV (3%), and bound every complex a little too weakly.", "charges_and_bond_orders": "Charges, Wiberg's bond orders (both in intrinsic atomic orbitals) and frontier levels are ωB97M-V's in SMD. Atoms are numbered by their lines in that point's own structure, and angles are in degrees.", "free_energies": "A free energy adds to each method's energy the zero-point and thermal terms of a rigid rotor and harmonic oscillator, with Grimme's free-rotor entropy for soft modes, at 1 mol/L. Each state is the lowest arrangement that was found for it, with no symmetry number or entropy of conformers, so values are for one bond. Changes of conformer and of hydrogen bonds, the moves of protons away from an intermediate's centre or within the reactants' and products' complexes, and a metal's uptake of water are all taken to be fast.", "barriers_and_rates": "The barrier is the largest rise in free energy along the path, from the separate reactants, their complex, or any intermediate that is reached before that rise's top. B3LYP-D4, with estimated thermal terms, judges which minima off the path are so reached. But where such a minimum seemed deep enough to raise the barrier, and its way in lay within about 30 kJ/mol of that top, ωB97M-V at 25 °C settles it for all methods. Every method's barrier is along the path that is lowest by ωB97M-V, which needn't be its own lowest. Rates are Eyring's, with no tunnelling or recrossing. The continuum is that of pure water at 25 °C at every temperature, which is a rough stand-in for a hot or concentrated bath, and its own entropy is counted in the energy. Bringing molecules together costs a gas's entropy here, so a barrier from the separate reactants probably grows too fast with temperature, by roughly 15 kJ/mol in 100 K, and these rates give no reliable activation energy."}, "known_errors": "These calculations missed their check against measurements, in every method. On 31 measured rates of molecules in water, ωB97M-V's barriers are 13 kJ/mol (17%) off on average, which is over a hundredfold in rate. It orders 49 of 53 clearly different pairs of molecules' rates rightly, but its differences are about as far off as the measured ones are large. Against 19 etch rates of Si, Ge and their compounds, each taken as one site's barrier, it's 27 kJ/mol (30%) off, and orders only 16 of 21 clear pairs rightly, so it doesn't predict selectivities. Its 22 activation energies are 30 kJ/mol (51%) too low on average. No molecule tested an oxidation, fluoride's attack on Si, or any bond of Si or Ge but Si–O, and nothing tested HfO₂, ZrO₂, a low-k film or any III–V compound but AlN. For bonds of Ge, ωB97M-V rightly makes SiGe slower than Si in TMAH, but with a barrier 40 kJ/mol (46%) too high. That of Ge in H₂O₂ is 57 (83%) too high, which wrongly makes it slower than Si there, though it really etches far faster. In our own tests, three new searches in place of the one, with an earlier and less thorough way of following them up, moved 102 barriers by 4 kJ/mol (6%) on average, 13 of them by over 10, and by at most 26. Converging and vibrating the structures again in a triple-zeta basis on every atom moved 21 smaller cases' barriers by 1.2 kJ/mol (1.4%) on average, and by at most 4. The forces leave out the grid's response. Adding it, on a finer grid, moved 34 structures' free energies by 0.3 kJ/mol on average (0.4% of a typical barrier), and by at most 3.", "separate_reactants": {"about": "The zero of every level is the cluster alone at 1 mol/L, and the etchant together with its waters at 1 mol/L, each in the continuum. The etchant's waters are arranged as in a further search, for forms with fewer hydrogen bonds, whose softer vibrations lower the free energy. ", "cluster": {"centre": "Ge2", "centre's_charge": -0.31, "centre's_neighbours": [{"atoms": "Ge2–Si5", "group": "SiH₃, which leaves", "length_ang": 2.39, "bond_order": 0.98, "charge": 0.46}, {"atoms": "Ge2–Si1", "group": "SiH₃", "length_ang": 2.391, "bond_order": 0.98, "charge": 0.46, "angle_from_the_leaving_atom": 109}, {"atoms": "Ge2–Si3", "group": "SiH₃", "length_ang": 2.39, "bond_order": 0.98, "charge": 0.46, "angle_from_the_leaving_atom": 110}, {"atoms": "Ge2–Si4", "group": "SiH₃", "length_ang": 2.39, "bond_order": 0.98, "charge": 0.46, "angle_from_the_leaving_atom": 110}], "highest_filled_eV": -9.599, "lowest_empty_eV": 0.896}, "etchant_with_its_waters": {"molecules": "HF₂⁻ + 3 H₂O", "highest_filled_eV": -11.33, "imaginary_modes_counted_as_real_per_cm": ["52i"]}}, "mechanism": "direct: no adduct of the new group was found to lie on the path", "lowest_path_found": [{"point": "the reactants' complex", "molecules": "GeSi₄H₁₂ + HF₂⁻ + 3 H₂O", "free_energy_at_25_C_kJ_per_mol": {"ωB97M-V": 40.3, "PBE0-D3(BJ)": 38.6, "r²SCAN-D4": 36.9, "LC-ωPBE-D3(BJ)": 41.3, "ωB97M-V in C-PCM": 41.5}, "energy_without_thermal_terms_by_ωB97M-V_kJ_per_mol": -23.9, "centre": "Ge2", "centre's_charge": -0.31, "centre's_neighbours": [{"atoms": "Ge2–Si5", "group": "SiH₃, which leaves", "length_ang": 2.391, "bond_order": 0.98, "charge": 0.46}, {"atoms": "Ge2–Si1", "group": "SiH₃", "length_ang": 2.391, "bond_order": 0.99, "charge": 0.46, "angle_from_the_leaving_atom": 109}, {"atoms": "Ge2–Si3", "group": "SiH₃", "length_ang": 2.392, "bond_order": 0.98, "charge": 0.46, "angle_from_the_leaving_atom": 108}, {"atoms": "Ge2–Si4", "group": "SiH₃", "length_ang": 2.39, "bond_order": 0.98, "charge": 0.46, "angle_from_the_leaving_atom": 114}]}, {"point": "saddle 1", "what": "Between the two ends of its descents, Si1–F7 forms, Ge2–F6 forms, Ge2–Si5 breaks and H23 moves from F7 to Si5.", "unstable_mode_per_cm": "153i", "that_mode_mostly_changes": ["Si5–H23", "F7–H23"], "free_energy_at_25_C_kJ_per_mol": {"ωB97M-V": 187.3, "PBE0-D3(BJ)": 193.8, "r²SCAN-D4": 183.5, "LC-ωPBE-D3(BJ)": 204.3, "ωB97M-V in C-PCM": 189.4}, "energy_without_thermal_terms_by_ωB97M-V_kJ_per_mol": 123.8, "centre": "Ge2", "centre's_charge": 0.28, "centre's_neighbours": [{"atoms": "Ge2–Si5", "group": "SiH₃, which leaves", "length_ang": 3.394, "bond_order": 0.13, "charge": -0.04}, {"atoms": "Ge2–Si1", "group": "SiH₃", "length_ang": 2.403, "bond_order": 0.97, "charge": 0.45, "angle_from_the_leaving_atom": 95}, {"atoms": "Ge2–Si3", "group": "SiH₃", "length_ang": 2.397, "bond_order": 0.97, "charge": 0.44, "angle_from_the_leaving_atom": 77}, {"atoms": "Ge2–Si4", "group": "SiH₃", "length_ang": 2.406, "bond_order": 0.97, "charge": 0.44, "angle_from_the_leaving_atom": 77}, {"atoms": "Ge2–F6", "group": "F", "length_ang": 1.908, "bond_order": 0.47, "charge": -0.61, "hydrogen_bonds_accepted": 1, "angle_from_the_leaving_atom": 168}], "other_changing_bonds": [{"atoms": "Si1–F7", "length_ang": 3.069, "bond_order": 0}, {"atoms": "Si5–H23", "length_ang": 1.913, "bond_order": 0.44}, {"atoms": "F7–H23", "length_ang": 1.1, "bond_order": 0.43}]}, {"point": "the products' complex", "molecules": "GeSi₃H₉F₂⁻ + SiH₄ + 3 H₂O", "free_energy_at_25_C_kJ_per_mol": {"ωB97M-V": 44.0, "PBE0-D3(BJ)": 73.9, "r²SCAN-D4": 53.7, "LC-ωPBE-D3(BJ)": 63.0, "ωB97M-V in C-PCM": 47.1}, "energy_without_thermal_terms_by_ωB97M-V_kJ_per_mol": -20.6, "centre": "Ge2", "centre's_charge": 0.39, "centre's_neighbours": [{"atoms": "Ge2–Si5", "group": "SiH₄, which leaves", "length_ang": 4.172, "bond_order": 0, "charge": 0.58}, {"atoms": "Ge2–Si1", "group": "SiH₃", "length_ang": 2.388, "bond_order": 0.97, "charge": 0.43}, {"atoms": "Ge2–Si3", "group": "SiH₃", "length_ang": 2.389, "bond_order": 0.97, "charge": 0.43}, {"atoms": "Ge2–Si4", "group": "SiH₃", "length_ang": 2.389, "bond_order": 0.97, "charge": 0.45}, {"atoms": "Ge2–F6", "group": "F", "length_ang": 1.903, "bond_order": 0.46, "charge": -0.66, "hydrogen_bonds_accepted": 0}, {"atoms": "Ge2–F7", "group": "F", "length_ang": 2.311, "bond_order": 0.18, "charge": -0.66, "hydrogen_bonds_accepted": 2}]}], "barrier": {"at_25_C_kJ_per_mol": {"ωB97M-V": 187.3, "PBE0-D3(BJ)": 193.8, "r²SCAN-D4": 183.5, "LC-ωPBE-D3(BJ)": 204.3, "ωB97M-V in C-PCM": 189.4}, "range_over_the_methods_kJ_per_mol": 20.8, "that_range_as_percent_of_ωB97M-V's_barrier": 11, "by_ωB97M-V_it_runs": "from the separate reactants to saddle 1", "its_parts_by_ωB97M-V_kJ_per_mol": {"energy_in_a_vacuum": 82.1, "the_continuum": 41.8, "zero_point_energy": -0.4, "thermal_enthalpy": -3.9, "minus_T_times_entropy": 67.8}, "the_same_rise_by_the_structures'_B3LYP-D4_kJ_per_mol": 198.4}, "rates": [{"celsius": 25, "barrier_by_ωB97M-V_kJ_per_mol": 187.3, "log10_of_the_rate_per_second_with_1_mol_per_L_of_etchant": {"ωB97M-V": -20.0, "PBE0-D3(BJ)": -21.2, "r²SCAN-D4": -19.4, "LC-ωPBE-D3(BJ)": -23.0, "ωB97M-V in C-PCM": -20.4}, "log10_of_the_dilute_rate_constant_from_the_separate_reactants_by_ωB97M-V_L_per_mol_s": -20.0}, {"celsius": 80, "barrier_by_ωB97M-V_kJ_per_mol": 198.7, "log10_of_the_rate_per_second_with_1_mol_per_L_of_etchant": {"ωB97M-V": -16.5, "PBE0-D3(BJ)": -17.5, "r²SCAN-D4": -16.0, "LC-ωPBE-D3(BJ)": -19.0, "ωB97M-V in C-PCM": -16.8}}], "net_reaction": {"about": "That bond's reaction with the neutral reagent, between separate molecules in the continuum with no explicit water, each at 1 mol/L but for water, which is pure. Against eight measured equilibria, ωB97M-V's net reactions are 28 kJ/mol (109%) too favourable for the four in which HF replaces a borate's OH, and 6 (47%) off on average for the rest. Against the NBS tables (Wagman et al., J. Phys. Chem. Ref. Data 11, Suppl. 2, 1982), ωB97M-V in SMD hydrates a lone HF 14 kJ/mol (43%) too weakly, and a water 4 kJ/mol (16%) too strongly, which by itself makes the side with HF too high.", "smiles": "F + [SiH3][Ge]([SiH3])([SiH3])[SiH3] >> [F][Ge]([SiH3])([SiH3])[SiH3] + [SiH4]", "free_energy_at_25_C_kJ_per_mol": {"ωB97M-V": -15.7, "PBE0-D3(BJ)": 3.3, "r²SCAN-D4": -11.9, "LC-ωPBE-D3(BJ)": -2.5, "CCSD(T)": -1.6, "ωB97M-V in C-PCM": -15.0}, "energy_without_thermal_terms_by_ωB97M-V_kJ_per_mol": -3.6}, "other_saddles_or_held_points": {"about": "These are the structures' own B3LYP-D4 energies, with no thermal terms, above the reactants' complex. None is on the paths above.", "list": [{"between": ["the products' complex", "an intermediate with the bond broken and a new group on the centre"], "is_a_saddle": true, "energy_kJ_per_mol": 166.5, "changing_bonds_ang": ["Ge–O 2.75", "Si–H 1.99", "F–H 1.19", "O–H 1.12", "O–H 1.17"]}, {"between": ["the products' complex", "an intermediate with the bond broken and a new group on the centre"], "is_a_saddle": true, "energy_kJ_per_mol": 176.4, "changing_bonds_ang": ["Ge–F 2.08", "Ge–O 2.15", "Si–H 1.89", "O–H 1.19"]}, {"between": ["the reactants' complex", "an intermediate with the bond broken and a new group on the centre"], "is_a_saddle": false, "energy_kJ_per_mol": 182.4, "changing_bonds_ang": ["Ge–Si 4.31"]}]}, "starts_in_the_search": 8860, "series": ["Ge–SiH₃, with H or SiH₃ on the centre, in which what changes is the number of SiH₃ groups on the centre", "Ge–SiH₃, with OH or SiH₃ on the centre, in which what changes is the number of SiH₃ groups on the centre", "Ge–SiH₃, with F or SiH₃ on the centre, in which what changes is the number of SiH₃ groups on the centre", "Ge–SiH₃, with SiH₃ or OSiH₃ on the centre, in which what changes is the number of OSiH₃ groups on the centre", "Ge(SiH₃)₃–SiH₃ with each etchant"], "structures_ang": {"the separate cluster": ["Si 1.268 1.819 0.888", "Ge 0.002 -0.004 -0.002", "Si 0.537 -2.006 1.189", "Si -2.330 0.462 0.237", "Si 0.527 -0.278 -2.317", "H 2.724 1.554 0.752", "H 0.945 3.075 0.163", "H 0.954 2.010 2.329", "H 1.985 -2.316 1.057", "H 0.217 -1.847 2.632", "H -0.244 -3.152 0.654", "H -2.687 1.705 -0.496", "H -3.142 -0.658 -0.306", "H -2.676 0.644 1.672", "H -0.240 -1.415 -2.892", "H 1.978 -0.551 -2.487", "H 0.184 0.956 -3.072"], "the reactants' complex": ["Si 0.939 2.885 0.939", "Ge 1.259 0.556 1.373", "Si 2.171 0.325 3.573", "Si 2.844 -0.331 -0.181", "Si -0.856 -0.558 1.327", "F -2.921 1.147 -2.464", "F -4.113 -0.658 -1.735", "O -2.618 -2.831 -1.392", "O 0.002 -1.991 -1.975", "O -0.294 0.733 -2.588", "H -0.042 3.466 1.893", "H 0.423 3.079 -0.443", "H 2.222 3.625 1.069", "H 1.256 0.927 4.579", "H 2.364 -1.110 3.913", "H 3.487 1.010 3.663", "H 2.910 -1.811 -0.074", "H 2.505 0.040 -1.578", "H 4.188 0.222 0.137", "H -1.657 -0.157 0.146", "H -1.610 -0.181 2.553", "H -0.674 -2.031 1.325", "H -3.518 0.248 -2.098", "H -2.929 -3.480 -2.041", "H -3.196 -2.040 -1.526", "H -0.084 -1.031 -2.164", "H -0.912 -2.289 -1.775", "H -1.262 0.920 -2.525", "H 0.116 1.314 -1.930"], "saddle 1": ["Si 0.525 -1.305 -1.707", "Ge 1.048 0.282 0.020", "Si -0.576 1.312 1.450", "Si 3.301 0.100 0.843", "Si 0.779 -1.931 2.580", "F 1.377 1.763 -1.136", "F -1.379 -2.189 0.534", "O -3.494 -0.822 -0.626", "O -2.858 1.735 -1.530", "O -0.558 2.263 -2.934", "H 1.411 -0.933 -2.844", "H -0.881 -1.204 -2.160", "H 0.854 -2.689 -1.298", "H -1.865 0.588 1.456", "H -0.035 1.373 2.831", "H -0.801 2.702 0.968", "H 3.661 -1.305 1.155", "H 4.193 0.589 -0.242", "H 3.500 0.947 2.045", "H 1.699 -3.119 2.466", "H 1.707 -0.873 3.113", "H -0.022 -2.262 3.816", "H -0.534 -1.929 1.188", "H -3.199 0.068 -0.923", "H -2.710 -1.229 -0.208", "H -2.022 1.912 -2.029", "H -2.889 2.417 -0.843", "H 0.195 2.102 -2.321", "H -0.428 1.638 -3.663"], "the products' complex": ["Si -0.293 -2.042 1.493", "Ge 0.769 -0.895 -0.313", "Si 0.879 1.490 -0.227", "Si 0.668 -1.920 -2.468", "Si 3.130 -0.079 3.028", "F 2.584 -1.281 0.109", "F -1.436 -0.424 -0.820", "O -2.917 0.940 0.847", "O -2.105 0.967 -2.927", "O -3.155 2.905 -1.166", "H 0.695 -2.794 2.313", "H -1.293 -3.007 0.967", "H -0.992 -1.074 2.378", "H -0.003 2.009 0.849", "H 0.437 2.070 -1.521", "H 2.266 1.953 0.042", "H 0.406 -0.896 -3.513", "H 1.946 -2.606 -2.799", "H -0.427 -2.924 -2.510", "H 4.070 0.560 2.079", "H 3.364 0.485 4.384", "H 3.356 -1.542 3.077", "H 1.730 0.211 2.639", "H -2.337 0.389 0.254", "H -2.338 1.213 1.573", "H -1.280 1.235 -3.359", "H -1.815 0.408 -2.155", "H -3.117 2.321 -0.377", "H -2.792 2.330 -1.875"]}, "run_times": ["search by a learned potential (OrbMol-v2) plus a model of solvation (29 atoms): 875 s on 32 vCPUs (AMD EPYC).", "convergence of saddles, with the descents to their ends, by B3LYP-D4 in C-PCM water, in PySCF, 5 runs (29 atoms): 357 to 3,919 s each on 16 vCPUs (AMD EPYC, Intel Xeon).", "relaxation of the lowest candidates by B3LYP-D4 in C-PCM water, in PySCF, 2 runs (29 atoms): 596 to 623 s each on 16 vCPUs (Intel Xeon).", "vibrations by B3LYP-D4 in C-PCM water, in PySCF, 3 runs (29 atoms): 648 to 929 s each on 32 vCPUs (AMD EPYC).", "search by a learned potential (OrbMol-v2) plus a model of solvation, 3 runs (12 to 17 atoms): 89 to 333 s each on 16 vCPUs (AMD EPYC).", "relaxation of the lowest candidates by B3LYP-D4 in C-PCM water, in PySCF (17 atoms): 152 s on 8 vCPUs (AMD EPYC).", "vibrations by B3LYP-D4 in C-PCM water, in PySCF, 2 runs (14 to 17 atoms): 138 to 336 s each on 16 vCPUs (AMD EPYC).", "relaxation of the lowest candidates by B3LYP-D4 in C-PCM water, in PySCF, 4 runs (2 to 14 atoms): 12 to 122 s each on 4 vCPUs (AMD EPYC).", "vibrations by B3LYP-D4 in C-PCM water, in PySCF, 3 runs (2 to 12 atoms): 7 to 189 s each on 4 vCPUs (AMD EPYC).", "search by a learned potential (OrbMol-v2) plus a model of solvation, 2 runs (2 to 5 atoms): 11 to 16 s each on 4 vCPUs (AMD EPYC).", "def2-TZVPD single points in PySCF, in four functionals in SMD water, and in ωB97M-V also in C-PCM and a vacuum, 8 runs (2 to 29 atoms): 11 to 1,247 s each on 4 vCPUs (AMD EPYC, Intel Xeon)."]}